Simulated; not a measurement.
{"formula": "UOSe", "space_group": "P4/nmm", "property": "surface energy and work function", "of": {"face": "(0 0 1)", "termination": "Se, with U at 1.27 Å beneath it as cut"}, "method": {"name": "r²SCAN on a slab", "program": "dft", "known_error": "In our r²SCAN tests on four faces of Fe and Ni, work functions were 0.25 to 1.0 eV too low, and Fe's mean surface energy matched measurement; other magnets' are untested."}, "notes": ["The slab was started in the crystal's magnetic order, and no other was tried at the face.", "Its f electrons can settle in other orbitals than the crystal's, which isn't checked directly. In our tests that moved a metal's surface energy by about 0.1 J/m², and made an oxide's far too high.", "The surface stress is rough: in our test on one face of a metal, it went from 0.8 to 1.9 N/m with the mesh and the thickness.", "The moments are sizes, for each element's outermost atoms, however deep those lie. Each is within a sphere whose radius is about 0.4 of its atom's shortest bond, so a change in that bond at the face changes the value by that alone.", "The cut breaks 12.9 U–Se (3.15 Å) bonds per nm², for the two new faces together.", "The slab is bare and stoichiometric. A learned potential (PET-OMat) chose its cut and starting positions, from which r²SCAN relaxed it. A reconstruction may have been missed, and no other thickness was tried.", "The values leave out spin–orbit coupling.", "The remaining notes are on the crystal's structure and ground state.", "A partly filled 5f shell has several states in r²SCAN, and a calculation can end in one that is up to 0.1 eV per atom above the lowest, with another gap and another ranking of the magnetic orders.", "The ground state's moments on uranium are the spins alone, without the orbital moments that spin–orbit coupling brings. The real moments on uranium, and their order, may be quite different, or they may vanish.", "r²SCAN puts the filled 5f levels of uranium too high and the empty ones too low, which can close a gap, and then makes its magnetic order unreliable.", "Without a U, r²SCAN can turn an insulating oxide or halide with moments into a metal.", "r²SCAN can give a metal moments that are too large, or that the real one lacks, and can choose the wrong order."], "caution": "Some of these results are doubtful; see the notes after them.", "values": {"surface_energy_J_per_m2": 0.28, "work_function_eV": 5.6, "tensile_surface_stress_averaged_over_directions_N_per_m": 3.1, "outer_atoms_move_out_from_slab_middle_A": {"Se": 0.08}, "moment_within_spheres_of_topmost_atoms_μB": {"U": 1.79}, "their_moment_within_spheres_in_the_crystal_μB": {"U": 1.73}}, "structure": {"origin_choice": 2, "cell": {"a": 3.936, "c": 6.982}, "sites": [["U", "2c", 0.25, 0.25, 0.1839], ["O", "2a", 0.75, 0.25, 0], ["Se", "2c", 0.25, 0.25, 0.6349]], "relaxed_in": "r²SCAN", "starting_structure": "a measured one from the Crystallography Open Database", "slab": {"atoms": 12, "thickness_A": 14.0, "surface_cell": {"a": 3.94, "b": 3.94, "gamma": 90.0}}}, "ground_state": {"method": "r²SCAN", "program": "dft", "energy_above_hull_meV_per_atom": 0, "magnetic_order": "ferromagnetic"}, "notes_on_the_results": {"notes": ["The crystal itself has a stress across the face that comes to 1.1 N/m, so the surface stress may be off by about as much.", "The atoms of so soft a crystal can stay where the learned potential left them, with forces under the limit, so the outer atoms' moves are unsure.", "The remaining notes are on the crystal's structure and ground state.", "Spin–orbit coupling takes the ground state's density of states at the Fermi level from 0.15 to 0.09 per eV per atom."]}, "run_times": {"this_property": ["The learned potential PET-OMat, screening and relaxations of candidate slabs, 3 runs (at most 96 atoms): from 48 s (1 face) to 3.4 min (12 faces) on 16 vCPUs, summing to 5.5 min.", "r²SCAN relaxation in a fixed cell, 3 runs (spin-polarised, cell with vacuum): from 14 s (12 atoms, 100 k-points, 4 steps) to 13 min (36 atoms, 28 k-points, 8 steps) on 16 vCPUs, summing to 18 min.", "r²SCAN single point, 6 runs (spin-polarised): from 22 s (12 atoms, 196 k-points, cell with vacuum) to 11 min (36 atoms, 50 k-points, cell with vacuum) on 16 vCPUs, summing to 24 min.", "r²SCAN single point with band energies, 2 runs (36 atoms, spin-polarised, cell with vacuum): 8.0 min (56 k-points, bands at 21 k-points) and 10 min (50 k-points, bands at 18 k-points) on 16 vCPUs (Intel Xeon).", "Together these used 17 vCPU-hours.", "These runs were for 3 cuts of its faces together."]}}